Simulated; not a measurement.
{"film": "organosilicate glass (SiCOH) with CH₂ as a quarter of its bridges", "guest": "Ba", "method": "Plane-wave PAW DFT in our DFT code, at Γ, in fixed periodic cells with one added atom of the guest. Many starts were proposed by a learned potential, and r²SCAN found every structure here, with a cutoff of 330 eV, coarse grids and a held total spin. Energies are single points at those structures, with a free spin and the program's search for lower electronic states, in r²SCAN, r²SCAN+rVV10 and PBEsol at 570 eV, and in HSE06 and DD-PBE0 at 510 eV. (The cutoffs are smooth, and the program's warnings quote their upper ends, 10% higher.) Another method may prefer another site, spin or path than r²SCAN's. DD-PBE0 is PBE0 with 1/ε∞ of exact exchange, here 0.44. A full shell with a wide gap was tested for a magnetic state only in r²SCAN. There is no spin–orbit coupling, and no thermal or zero-point term. A cell's highest filled and lowest empty Kohn–Sham levels are given where they lie at the guest, shifted for its images, which can put them outside the gap.", "cells": "The film is modelled by 5 periodic cells, with no surface, which were chosen from 12 for a low energy and a wide gap. Each was built from chosen groups, with no dangling bond, by Wooten, Winer and Weaire's bond switching on our own rough springs, at a chosen 1.75 g/cm³, so its chemistry is assumed, and a deposited film has more defects. The learned potential PET-MAD-S 1.6 then relaxed each, with or without a brief anneal, and kept whichever of 50 or more local disturbances lowered it, and r²SCAN+rVV10 relaxed it to zero stress. This record uses 3 of them.", "check_against_measurements": "We found no measured energy of solution or charge level to check these against. Ten ions' bonds in silica, two silicate glasses and As₂Se₃ were a mean of 3.7% from those in X-ray absorption, and mostly too long, which missed our mark of 3%. The measured ions have compensating charges nearby, which these lack, and six are in a glass of another composition.", "known_errors": "Cells scatter by a median 0.14 eV, and in 10 trials another seed's first search moved the stablest energy by a mean of 0.15 eV (each about 6% of a typical one), and at worst by 0.65 eV. In cells four times as large, 9 energies at charge +1 moved by a mean of 0.02 eV (about 1%), 16 at +2 by 0.10 eV (2%), and 10 at higher charges by 0.25 eV (5%), and at worst by 0.53 eV. About a tenth of charged sites have a potential that is centred away from the guest, and can be further off. VASP's r²SCAN, at the same structures, differed from 21 energies of solution by a mean of 0.04 eV (1.5%). A search twice as hard found a site over 0.1 eV lower for 16 of 81 charges, and ended that much higher for 3. Real films have rarer and deeper sites, and other defects, than a few small cells do, and their density may differ.", "film_alone": {"atoms_in_a_cell": {"Si": 32, "C": 16, "O": 48, "H": 32}, "density_g_per_cm3": 1.85, "r²SCAN_permittivity_at_Γ_as_a_median_of_three_cells": {"static": 3.51, "optical": 2.25}, "gap_at_Γ_eV": {"r²SCAN": 5.6, "r²SCAN+rVV10": 5.43, "PBEsol": 5.04, "HSE06": 6.34, "DD-PBE0": 8.67}}, "definitions": "An energy of solution is that of moving one atom from its own crystal (bcc Ba, relaxed in each semilocal method on a dense mesh), or from the vacuum, to the lowest site found in a cell. Any electrons go to or from the middle of that method's gap. A real contact sets another Fermi level, and each eV higher adds the charge × 1 eV, so a negative energy needn't mean that the metal dissolves. A charge is the whole cell's, and needn't be the guest's oxidation state. Its images are corrected by Kumagai and Oba's scheme. Charges from 0 to +2 were tried. A learned potential relaxed over 100 starts in a cell, in its voids and its bonds, and at each charge r²SCAN relaxed the lowest few and some others. The guest replaces no atom, so a slow reaction with the film could end lower. A charge has values only if r²SCAN leaves no loose electron, hole or spin in the film in at least half of the cells, though the film's own bonds may take up or give a pair of electrons. A level under 0 or over the gap lies in a band. Two of the film's atoms count as bonded up to 0.33 Å over their covalent radii's sum, unless both are Si, Ge, B or P and they share two or more N, O or C neighbours. A bond is listed as broken or made only if their distance also changes by over 0.5 Å, and a metal's contacts with metals, Si or Ge aren't listed.", "stablest_charge_at_mid-gap": {"r²SCAN": "+2", "r²SCAN+rVV10": "+2", "PBEsol": "+2", "HSE06": "+2", "DD-PBE0": "+2"}, "its_mean_energy_of_solution_eV": {"from_its_crystal": {"r²SCAN": -1.25, "r²SCAN+rVV10": -1.61, "PBEsol": -1.1}, "from_the_free_atom": {"r²SCAN": -3.26, "r²SCAN+rVV10": -3.81, "PBEsol": -3.22, "HSE06": -3.19, "DD-PBE0": -3.76}}, "references'_moments_μB": {"an_atom_of_its_crystal": {"r²SCAN": 0.0, "r²SCAN+rVV10": 0.1, "PBEsol": 0.0}}, "mean_charge_levels_over_the_valence_edge_eV": {"r²SCAN": {"+2/0": 3.27}, "r²SCAN+rVV10": {"+2/0": 3.26}, "PBEsol": {"+2/0": 3.02}, "HSE06": {"+2/0": 3.92}, "DD-PBE0": {"+2/0": 5.35}}, "methods_agree_on": {"the_stablest_charge": true, "the_sign_from_its_crystal": true, "the_sign_from_the_free_atom": true}, "by_charge": {"0": {"mean_from_its_crystal_eV": {"r²SCAN+rVV10": -0.53, "PBEsol": -0.1}, "mean_from_the_free_atom_eV": {"r²SCAN": -2.33, "r²SCAN+rVV10": -2.73, "PBEsol": -2.21, "HSE06": -1.71, "DD-PBE0": -1.72}, "r²SCAN_lowest_sites": {"cell 1": {"from_its_crystal_eV": -0.44, "film's_bonds_changed": {"broken": {"C–H": 1}, "made": {"Si–H": 1}}, "neighbours_Å": "H 2.61, O 2.72, O 2.73, C 2.81, O 2.84, O 2.90", "guest's_Bader_charge_e": 1.6, "cell's_moment_μB": 0, "highest_filled_level": {"over_the_film's_valence_edge_eV": 1.64, "share_on_the_guest": 0.07}, "atoms_within_3.6_Å_of_the_guest_xyz": "H -2.14 0.78 -1.27; O 0.15 1.80 2.04; O -1.97 1.75 0.71; C 2.19 1.60 -0.74; O 0.75 0.26 -2.73; O 1.64 -1.35 1.97; H 2.44 -1.69 -0.91; H 2.96 0.83 -0.79; H -2.74 -1.42 -0.84; Si 1.41 1.76 -2.33; Si -1.49 1.98 2.23; Si -3.26 0.96 -0.09; O 0.08 2.74 -2.21; H 1.47 -3.15 -0.61; C -3.46 -0.95 -0.16"}, "cell 2": {"from_its_crystal_eV": -0.15, "film's_bonds_changed": {"broken": {"C–H": 1}, "made": {"Si–H": 1}}, "neighbours_Å": "H 2.49, O 2.67, C 2.75, H 2.84, O 2.87, O 3.06, O 3.25", "guest's_Bader_charge_e": 1.61, "cell's_moment_μB": 0, "highest_filled_level": {"over_the_film's_valence_edge_eV": 1.43, "share_on_the_guest": 0.08}, "atoms_within_3.6_Å_of_the_guest_xyz": "H -0.93 -2.31 -0.10; O 1.25 -2.22 -0.79; C 0.21 1.70 2.16; H -2.37 -0.14 -1.56; O -2.22 0.31 1.80; O -0.12 -1.26 -2.79; H 0.57 2.60 1.66; O 0.21 1.34 -2.96; Si -1.54 1.76 2.42; Si 1.29 -2.04 -2.41; Si 0.26 -3.45 -0.10; Si -0.77 0.09 -3.40; C -2.37 0.37 -2.53"}, "cell 3": {"film's_bonds_changed": {"broken": {"C–H": 1}}, "neighbours_Å": "H 2.33, O 2.90, O 2.94, C 2.95, O 2.98, O 3.04", "guest's_Bader_charge_e": 1.55, "cell's_moment_μB": 0, "highest_filled_level": {"over_the_film's_valence_edge_eV": 2.4, "share_on_the_guest": 0.1}, "atoms_within_3.6_Å_of_the_guest_xyz": "H 0.36 0.58 -2.22; O 2.33 -0.15 1.73; O -2.78 0.00 0.96; C -2.02 -1.97 -0.86; O 1.93 -2.26 0.22; O 0.75 2.85 0.75; H 2.42 -0.12 -2.09; H -1.90 -2.04 -1.94; Si -3.31 -0.82 -0.43; H -2.68 0.80 -2.17"}}}, "+1": {"mean_from_its_crystal_eV": {"r²SCAN": -0.56, "r²SCAN+rVV10": -0.89, "PBEsol": -0.26}, "mean_from_the_free_atom_eV": {"r²SCAN": -2.58, "r²SCAN+rVV10": -3.08, "PBEsol": -2.38, "HSE06": -2.2, "DD-PBE0": -2.43}, "r²SCAN_lowest_sites": {"cell 1": {"from_its_crystal_eV": -0.62, "charge_correction_in_that_eV": 0.57, "film's_bonds_changed": "none", "neighbours_Å": "O 2.78, O 2.85, O 2.96, O 2.99", "guest's_Bader_charge_e": 1.15, "cell's_moment_μB": 1.0, "guest's_Hirshfeld_moment_μB": 0.61, "atoms_within_3.6_Å_of_the_guest_xyz": "O 1.47 -1.82 1.51; O -1.04 2.48 0.95; O -0.50 0.81 2.80; O 2.75 -1.01 -0.57; H -1.19 -2.92 1.34; Si -0.42 2.44 2.49; Si 2.93 -1.91 0.78"}, "cell 2": {"from_its_crystal_eV": -0.47, "charge_correction_in_that_eV": 0.57, "film's_bonds_changed": "none", "neighbours_Å": "O 2.92, O 3.00, O 3.07, O 3.18, O 3.22, O 3.32", "guest's_Bader_charge_e": 1.14, "cell's_moment_μB": 1.0, "guest's_Hirshfeld_moment_μB": 0.62, "highest_filled_level": {"over_the_film's_valence_edge_eV": 3.45, "share_on_the_guest": 0.43}, "atoms_within_3.6_Å_of_the_guest_xyz": "O 2.63 1.09 -0.65; O -1.93 -2.23 0.54; O 0.88 2.86 -0.69; H 0.88 -2.36 1.83; O -1.44 2.36 -1.56; O 2.69 -1.41 -1.07; O -1.16 2.97 0.93; O -3.14 -0.22 1.40; Si -0.64 3.35 -0.56"}, "cell 3": {"from_its_crystal_eV": -0.61, "charge_correction_in_that_eV": 0.53, "film's_bonds_changed": "none", "neighbours_Å": "O 2.71, O 2.81, O 2.85, H 2.90, O 3.02", "guest's_Bader_charge_e": 1.15, "cell's_moment_μB": 1.0, "guest's_Hirshfeld_moment_μB": 0.55, "highest_filled_level": {"over_the_film's_valence_edge_eV": 3.46, "share_on_the_guest": 0.36}, "atoms_within_3.6_Å_of_the_guest_xyz": "O 2.35 -0.23 1.33; O -2.76 -0.21 0.47; O 0.74 2.73 0.34; H -1.35 -1.63 -1.98; O 1.91 -2.34 -0.19; C -2.18 -2.19 -1.49; H 2.46 -0.36 -2.45; Si 2.94 -1.73 0.94"}}}, "+2": {"mean_from_its_crystal_eV": {"r²SCAN": -1.25, "r²SCAN+rVV10": -1.61, "PBEsol": -1.1}, "mean_from_the_free_atom_eV": {"r²SCAN": -3.26, "r²SCAN+rVV10": -3.81, "PBEsol": -3.22, "HSE06": -3.19, "DD-PBE0": -3.76}, "r²SCAN_lowest_sites": {"cell 1": {"from_its_crystal_eV": -1.36, "charge_correction_in_that_eV": 1.85, "film's_bonds_changed": "none", "neighbours_Å": "O 2.75, O 2.83, O 2.83, O 2.85, O 2.86, O 2.90, O 2.99, O 3.09, O 3.18", "guest's_Bader_charge_e": 1.7, "cell's_moment_μB": 0, "atoms_within_3.6_Å_of_the_guest_xyz": "O -0.01 2.38 1.37; O 1.20 -0.68 -2.47; O 2.56 -1.21 0.04; O -1.32 -1.03 -2.31; O 0.07 -1.61 2.37; O -2.32 1.51 0.88; O 2.45 0.98 1.39; O 2.66 1.04 -1.19; H -2.67 -1.41 0.85; O -1.06 0.64 2.93; H -0.43 -3.15 -0.32; Si 3.21 0.28 0.13; Si -1.41 2.02 2.14; C -3.12 -1.09 -0.10; Si 2.09 0.70 -2.70; Si -2.37 -2.09 -1.52; Si -0.09 -1.19 -3.35"}, "cell 2": {"from_its_crystal_eV": -1.25, "charge_correction_in_that_eV": 1.92, "film's_bonds_changed": "none", "neighbours_Å": "H 2.69, O 2.69, O 2.83, O 2.85, O 2.96, O 3.03, O 3.06, O 3.26", "guest's_Bader_charge_e": 1.73, "cell's_moment_μB": 0, "atoms_within_3.6_Å_of_the_guest_xyz": "H 1.35 -2.25 -0.55; O -1.50 2.04 0.93; O 1.39 1.51 -1.95; O 0.28 -0.65 -2.77; O -2.43 1.17 -1.21; O 2.96 -0.07 -0.62; O 0.86 2.48 1.56; H -0.19 -3.14 -0.75; O 2.63 0.73 1.79; C 0.79 -2.94 -1.19; O 2.70 -1.81 1.28; Si 0.64 0.89 -3.32; Si 3.40 -0.39 0.92; Si 2.97 1.39 -1.43; Si -2.78 2.27 -0.06"}, "cell 3": {"from_its_crystal_eV": -1.15, "charge_correction_in_that_eV": 1.91, "film's_bonds_changed": "none", "neighbours_Å": "O 2.55, O 2.62, O 2.62, O 2.67, O 2.75, H 3.05, H 3.05, O 3.06", "guest's_Bader_charge_e": 1.68, "cell's_moment_μB": 0, "atoms_within_3.6_Å_of_the_guest_xyz": "O 0.74 -2.09 -1.26; O 1.32 1.55 -1.64; O -1.88 0.32 1.80; O 0.53 0.55 2.56; O -1.11 2.26 -1.12; H -0.65 -2.42 1.75; H -2.00 -2.06 -1.03; O 2.56 -0.61 1.56; H 1.10 -2.56 1.48; Si -1.00 0.84 3.08; C 0.13 -3.08 1.35; Si 0.15 2.62 -2.13; Si -0.05 -3.39 -0.49; H -3.29 0.14 -1.07"}}}}, "run_times": ["the guest's starting places, by geometry alone, 3 runs: 23 to 24 s each on 4 vCPUs (Intel Xeon).", "relaxations with a learned potential, and not DFT, 18 runs (129 atoms): 5 to 39 s each on one shared H100.", "relaxations at each charge, in r²SCAN at the searches' cutoff, in our DFT code, 3 runs (129 atoms): 1,702 to 2,019 s each on 8 vCPUs (Intel Xeon).", "single points in r²SCAN, then r²SCAN+rVV10, then PBEsol, with the search for lower states, in our DFT code, 12 runs (128 to 129 atoms): 62 to 328 s each on 8 vCPUs (AMD EPYC, Intel Xeon).", "single points in HSE06, then DD-PBE0, with the search for lower states, in our DFT code, 3 runs (128 atoms): 14 to 16 s each on one H200.", "single points in HSE06, then DD-PBE0, with the search for lower states, in our DFT code, 9 runs (129 atoms): 16 to 32 s each on one H100.", "relaxations of the film with the guest taken out, in r²SCAN at the searches' cutoff, in our DFT code, 3 runs (128 atoms): 210 to 537 s each on 4 vCPUs (AMD EPYC, Intel Xeon).", "single points in r²SCAN, with the search for lower states, in our DFT code, 2 runs (128 atoms): 152 to 269 s each on 8 vCPUs (Intel Xeon).", "the free atom in r²SCAN, in our DFT code (1 atoms): 441 s on 8 vCPUs (AMD EPYC).", "the free atom in r²SCAN+rVV10, in our DFT code (1 atoms): 303 s on 8 vCPUs (AMD EPYC).", "the free atom in PBEsol, in our DFT code (1 atoms): 15 s on 8 vCPUs (AMD EPYC).", "the free atom in HSE06, in our DFT code (1 atoms): 33 s on 8 vCPUs (AMD EPYC).", "the free atom in DD-PBE0, in our DFT code (1 atoms): 131 s on 8 vCPUs (Intel Xeon).", "the guest's own crystal, relaxed in r²SCAN, in our DFT code (1 atoms): 53 s on 8 vCPUs (AMD EPYC).", "the guest's own crystal, relaxed in r²SCAN+rVV10, in our DFT code (1 atoms): 241 s on 8 vCPUs (AMD EPYC).", "the guest's own crystal, relaxed in PBEsol, in our DFT code (1 atoms): 17 s on 8 vCPUs (AMD EPYC)."]}